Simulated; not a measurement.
{"formula": "CrPd2Pt", "space_group": "P4/mmm", "property": "magnetocrystalline anisotropy and orbital moments", "method": {"name": "r²SCAN with spin–orbit coupling, in the projected form, by second variation, summed by tetrahedra", "program": "dft", "known_error": "On 20 ferromagnetic metals in our tests, given their measured structures and orders, it had the measured easy direction for 16 and the anisotropy constant within a factor of two for 10, but another order can reverse its sign. r²SCAN has no unique form for spins that can tilt. On 60 random magnets with small cells, in the DFT code but with smearing, older PAW data and coarser k-meshes, the spin–orbit part in its multicollinear form, which we trust less, differed from the projected form's by a median of 21%, and had the other sign for 6. In the projected form, second variation came within 10% of self-consistent runs for 56 of the 58 of those that had both."}, "notes": ["In the calculated order, spins are opposed in all of the Cr–Cr pairs at 3.90 Å and in none at 5.51 Å. The real crystal's pattern can be another.", "With so heavy an element, second variation can be a third off a self-consistent result.", "The anisotropy is for 0 K, and includes the dipolar energy. We haven't tested the orbital moments against measurements.", "The remaining notes are on the crystal's structure and ground state.", "r²SCAN puts the magnetic metals Cr, Fe and Co too low in energy beside many of their compounds, so one that has been made can seem unstable, most of all where that element is among its competing phases.", "r²SCAN can give a metal moments that are too large, or that the real one lacks, and can choose the wrong order."], "values": {"anisotropy_constant_MJ_per_m3": -3.09, "anisotropy_energy_meV_per_magnetic_atom": -1.1, "easy_plane_at_right_angles_to": "c", "direction_is_clear_of_the_k_point_error": true, "orbital_moments_μB": {"spins along c": {"Cr": 0.062}, "spins along a": {"Cr": 0.037}}}, "structure": {"cell": {"a": 3.898, "c": 3.894}, "sites": [["Cr", "1a", 0, 0, 0], ["Pd", "2e", 0, 0.5, 0.5], ["Pt", "1c", 0.5, 0.5, 0]], "relaxed_in": "r²SCAN", "starting_structure": "a calculated one from the Alexandria database"}, "ground_state": {"method": "r²SCAN", "program": "dft", "energy_above_hull_meV_per_atom": 12, "magnetic_order": "antiferromagnetic"}, "notes_on_the_results": {"notes": ["Spin–orbit coupling is added to the collinear state by second variation. In r²SCAN the spin moments within atomic spheres are Cr ±3.38 μB.", "The spins lie in the plane at right angles to c. Along c they cost 1.14 meV per magnetic atom more, so K = −3.09 MJ/m³, to within about 0.12 from the k-points and how they are summed.", "In meV per magnetic atom, the energy along a less that along c is made of −1.07 from spin–orbit coupling in second variation with smearing, −0.07 from removing the smearing and +0.00 from the dipolar fields between the atoms (without a sample's shape). Half the change in each element's spin–orbit energy is Cr +0.03, Pd +0.16, Pt −1.33. That splits what two elements cause together equally between them, and would add up to the first part if second order were exact.", "Orbital moments are means over a site's atoms, projected on orthogonalised (Löwdin) atomic orbitals, in second variation, and positive where parallel to the atom's spin.", "The dipolar part is summed over the spin density of the run without spin–orbit coupling. It leaves out each atom's field on itself, taking an atom to be all the points that lie nearest to it.", "In its projected form, r²SCAN sees the spin density only along the direction that is being tested, so a tilt of the spins away from that direction has no exchange field.", "The finest k-mesh has 9,261 points. The directions' energies are summed on it by tetrahedra, which have no smearing but converge more slowly with the k-mesh. The density, the spin and orbital moments and the elements' shares have a Gaussian smearing of 0.1 eV. The PAW data and the cutoff, of 627 eV, are the defaults of the DFT code."]}, "run_times": {"this_property": ["r²SCAN single point (8 atoms, 7×7×7 k-mesh, spin-polarised): 23 s on 4 vCPUs (Intel Xeon).", "NumPy and SciPy, dipolar sum over the spin density: 5 s on 4 vCPUs (Intel Xeon).", "r²SCAN single point with force-theorem magnetic anisotropy, continued from the converged state, 2 runs (8 atoms, 7×7×7 k-mesh, spin-polarised): 3.4 min (14×14×14 k-mesh for the non-self-consistent bands) and 7.5 min (21×21×21 k-mesh for the non-self-consistent bands) on 4 vCPUs (Intel Xeon).", "Together these used 45 vCPU-minutes."]}}